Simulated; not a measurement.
{"formula": "ZrO2", "space_group": "P2_1/c", "property": "pair of antisites", "of": {"defect": "O and Zr on each other's sites", "charge": 0}, "method": {"name": "r²SCAN supercell, relaxed in a fixed cell", "program": "dft", "known_error": "It wasn't checked against measurement; in seven tests a larger cell changed it by up to 0.34 eV, and may change it by more where the two atoms aren't neighbours or leave their sites."}, "notes": ["Only the neutral defect was calculated, though in a crystal with a gap a charged one may cost less.", "An element's sites are numbered in the order in which the structure lists them.", "The remaining notes are on the crystal's structure and ground state.", "The gap in r²SCAN is typically 20 to 30% too narrow, by our tests."], "values": {"energy_to_exchange_two_nearby_atoms_eV": null}, "structure": {"cell": {"a": 5.154, "b": 5.226, "c": 5.332, "beta": 99.41}, "sites": [["Zr", "4e", 0.2239, 0.0422, 0.2903], ["O", "4e", 0.0503, 0.7428, 0.5224], ["O", "4e", 0.4313, 0.1673, 0.6551]], "relaxed_in": "r²SCAN", "starting_structure": "a measured one from the Crystallography Open Database"}, "ground_state": {"method": "r²SCAN", "program": "dft", "energy_above_hull_meV_per_atom": 0, "magnetic_order": "none"}, "notes_on_the_results": {"notes": ["Its energy isn't settled. It moves atoms over 5.0 Å away by up to 0.6 Å, so the whole supercell is changing its structure. In a supercell of 96 atoms that repeats every 10.7 Å, the calculation gave 10.50 eV for the exchange of O1–Zr (4.34 Å). A lone swap's energy in this crystal may be very different, so nothing here counts as a value. A learned potential (PET-OMat) gave DFT its first guess."]}, "run_times": {"this_property": ["The learned potential PET-OMat, relaxations of a supercell with an antisite pair, 2 runs (96 atoms): 95 s (6 defect positions) and 2.9 min (10 defect positions) on 16 vCPUs.", "r²SCAN relaxation in a fixed cell, 11 runs (96 atoms, 6 k-points): from 2.0 min (6 steps) to 40 min (39 steps) on 16 vCPUs, summing to 2.1 h.", "r²SCAN single point, 21 runs (96 atoms): from 67 s to 4.2 min (both of those: 6 k-points, spin-polarised) on 16 vCPUs, summing to 55 min.", "r²SCAN single point, 2 runs (12 atoms): 4 s (48 k-points) and 8 s (160 k-points) on 4 vCPUs (AMD EPYC).", "Together these used 50 vCPU-hours.", "Its runs, timed or not, include those on the perfect crystal."]}}